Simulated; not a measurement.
{"material": "Tl(0001) on MgF₂(101) (rutile structure)", "family": "metal films on oxides and halides", "design": {"metal": "Tl(0001)", "substrate": "MgF2(101)"}, "interface": "Tl(0001) on MgF₂(101) (rutile structure)", "metal_structure": "hcp", "model": "A clean film on a clean face, at 0 K. It is strained to a common cell with at least six of its atoms to a layer, and never to a smaller one or a multiple of that, even where the two lattices match, so it usually meets the face at many different sites. The work of adhesion is the work to part them, or twice the metal's surface energy if that is less. The contact angle follows from it by the Young–Dupré equation.", "method": "r²SCAN+rVV10 with PAW at 450 eV, in the DFT code. The learned potential PET-MAD searched for the face's reconstruction and the film's placing, and DFT relaxed the lowest that it found, with the ceramic's lower half held and the film's outer layers rigid. There is no dipole correction. Each material's crystal and surface energy, and an insulator's band edges, were calculated once beforehand, and aren't among this design's timed runs.", "check_against_measurements": {"summary": "The work of adhesion was compared with published wetting, mostly read at second hand (Harding 1970, Ogino 1973, Li 1992, Gladkikh 2015, and others). Nearly all is of liquid drops, whose works were divided by 0.78, the median ratio of the liquids' measured tensions to the calculated surface energies. On 46 pairs, changes were 0.73 J/m² off, against 0.84 for predicting none, but changes of substrate alone were no better than predicting none, and Fe, Co and Ni on silica came out about 1 J/m² too low. So the least change is supported only for a change of metal. A single contact angle, fitted to all pairs, does better, at 0.60. Pairs that reacted in the laboratory were left out, though some are allowed here, such as Ti on MgO. The angle was not scored, and the height and the barrier are unchecked. Three pairs that were found later, on Y₂O₃ and BaTiO₃, were missed by 0.4 to 0.6 J/m², and leave those figures nearly as they are. Only 16 of the listed crystals were compared, so the rest are unchecked, as are films of Sb, Bi and compounds.", "properties": {"work of adhesion": {"bar": "missed, with an error in a change of 0.73 J/m² where at most 0.45 was allowed, and 73% of signs right where 80% were needed", "least_change_taken_as_resolved": "0.8 J/m²"}}, "failed": {"a work of adhesion's change between two substrates": "an error in a change of 0.68 J/m², against a bar of 0.45 and 0.60 for predicting no change"}}, "work_of_adhesion_J_per_m2": 0.31, "work_to_part_J_per_m2": 0.31, "work_to_part_before_sides_relax_J_per_m2": 0.32, "work_to_part_by_PET_MAD_J_per_m2": 0.21, "contact_angle_degrees": 110, "metal_surface_energy_J_per_m2": 0.47, "ceramic_surface_energy_mean_of_both_faces_J_per_m2": 1.01, "first_layer_above_highest_ceramic_atom_angstrom": 2.76, "first_layer_to_nearest_ceramic_atom": {"Tl–F": {"least_angstrom": 2.87, "mean_angstrom": 3.15}, "Tl–Mg": {"least_angstrom": 3.65, "mean_angstrom": 3.79}}, "area_angstrom2": 101.6, "film_principal_strains": [0.0151, -0.0506], "angle_as_laid_between_film_shortest_in_plane_bond_and_face_shortest_repeat_degrees": 18.9, "k_mesh": [3, 3, 1], "electron_barrier_with_HSE06_edges_eV": 2.37, "ceramic_HSE06_gap_on_its_mesh_eV": 9.54, "barrier_range_over_the_middle_atoms_eV": 0.16, "barrier_definition": "The bulk's HSE06 conduction edge, lined up on the electrostatic potential at the slab's middle atoms, less the slab's r²SCAN+rVV10 Fermi level. The range is the span of those atoms' line-ups. That span is between single sites of a thin, relaxed slab, and isn't the mean's error. In 101 test designs the innermost atoms alone moved the mean by at most about 0.25 eV.", "bulk_HSE06_and_r2SCAN_edges_seconds_on_16_CPUs": 7, "structure_relaxed_by_PET_MAD": {"cell_angstrom": [[0.0, -9.209, 0.0], [11.033, -4.604, 0.0], [0.0, 0.0, 31.517]], "elements": ["F", "F", "F", "F", "F", "F", "F", "F", "Mg", "Mg", "Mg", "Mg", "Mg", "Mg", "Mg", "Mg", "F", "F", "F", "F", "F", "F", "F", "F", "F", "F", "F", "F", "F", "F", "F", "F", "Mg", "Mg", "Mg", "Mg", "Mg", "Mg", "Mg", "Mg", "F", "F", "F", "F", "F", "F", "F", "F", "F", "F", "F", "F", "F", "F", "F", "F", "Mg", "Mg", "Mg", "Mg", "Mg", "Mg", "Mg", "Mg", "F", "F", "F", "F", "F", "F", "F", "F", "F", "F", "F", "F", "F", "F", "F", "F", "Mg", "Mg", "Mg", "Mg", "Mg", "Mg", "Mg", "Mg", "F", "F", "F", "F", "F", "F", "F", "F", "Tl", "Tl", "Tl", "Tl", "Tl", "Tl", "Tl", "Tl", "Tl", "Tl", "Tl", "Tl", "Tl", "Tl", "Tl", "Tl", "Tl", "Tl", "Tl", "Tl", "Tl", "Tl", "Tl", "Tl", "Tl", "Tl", "Tl", "Tl", "Tl", "Tl", "Tl", "Tl", "Tl", "Tl", "Tl", "Tl", "Tl", "Tl", "Tl", "Tl"], "positions_angstrom": [[0.998, -5.987, 5.502], [0.998, -1.383, 5.502], [6.514, -5.987, 5.502], [6.514, -10.591, 5.502], [3.756, -5.523, 5.5], [3.756, -10.127, 5.5], [9.273, -5.523, 5.5], [9.273, -10.127, 5.5], [4.978, -6.774, 6.284], [4.978, -2.17, 6.284], [10.494, -6.774, 6.284], [10.494, -11.379, 6.284], [2.221, -9.343, 6.286], [2.221, -4.739, 6.286], [7.737, -9.343, 6.286], [7.737, -4.739, 6.286], [3.339, -7.807, 6.948], [3.339, -3.202, 6.948], [8.855, -7.807, 6.948], [8.855, -12.411, 6.948], [0.58, -8.308, 6.948], [0.58, -3.704, 6.948], [6.096, -8.308, 6.948], [6.096, -3.704, 6.948], [4.85, -6.0, 8.078], [4.85, -10.604, 8.078], [10.366, -6.0, 8.078], [10.366, -10.604, 8.078], [2.093, -5.511, 8.079], [2.093, -0.907, 8.079], [7.61, -5.511, 8.079], [7.61, -10.116, 8.079], [3.251, -6.935, 8.786], [3.251, -2.331, 8.786], [8.767, -6.935, 8.786], [8.767, -11.539, 8.786], [0.492, -9.181, 8.784], [0.492, -4.577, 8.784], [6.009, -9.181, 8.784], [6.009, -4.577, 8.784], [1.66, -7.815, 9.56], [1.66, -3.21, 9.56], [7.176, -7.815, 9.56], [7.176, -3.21, 9.56], [4.418, -8.3, 9.56], [4.418, -3.696, 9.56], [9.934, -8.3, 9.56], [9.934, -12.904, 9.56], [3.196, -6.021, 10.594], [3.198, -1.417, 10.594], [8.713, -6.021, 10.594], [8.715, -10.625, 10.595], [0.438, -5.49, 10.595], [0.44, -0.885, 10.593], [5.954, -5.492, 10.592], [5.956, -10.094, 10.593], [1.581, -6.884, 11.324], [1.585, -2.28, 11.322], [7.099, -6.885, 11.324], [7.1, -11.487, 11.321], [4.342, -9.23, 11.321], [4.342, -4.628, 11.322], [9.857, -9.23, 11.325], [9.858, -4.626, 11.322], [5.503, -7.82, 12.069], [5.504, -3.213, 12.062], [11.021, -7.818, 12.064], [11.017, -12.419, 12.069], [2.744, -8.296, 12.063], [2.744, -3.697, 12.066], [8.261, -8.296, 12.069], [8.259, -3.694, 12.063], [1.493, -6.016, 13.209], [1.498, -1.405, 13.193], [7.009, -6.015, 13.202], [7.01, -10.611, 13.198], [4.252, -5.503, 13.2], [4.253, -10.099, 13.199], [9.769, -5.496, 13.195], [9.768, -10.097, 13.21], [5.357, -7.041, 13.84], [5.363, -2.426, 13.826], [10.88, -7.03, 13.827], [10.87, -11.637, 13.841], [2.603, -9.079, 13.83], [2.607, -4.482, 13.837], [8.116, -9.075, 13.841], [8.114, -4.478, 13.828], [3.821, -7.832, 14.672], [3.836, -3.229, 14.662], [9.347, -7.82, 14.659], [9.343, -12.447, 14.669], [1.064, -8.295, 14.659], [1.078, -3.668, 14.66], [6.588, -8.28, 14.677], [6.586, -3.675, 14.661], [8.365, -13.111, 17.559], [7.255, -9.926, 17.594], [6.164, -15.913, 17.588], [5.022, -12.705, 17.502], [11.678, -13.596, 17.496], [10.575, -10.357, 17.573], [9.428, -16.348, 17.533], [14.997, -14.074, 17.573], [13.889, -20.084, 17.458], [12.738, -16.826, 17.507], [7.756, -14.919, 20.468], [6.649, -11.7, 20.461], [5.553, -8.474, 20.442], [4.439, -14.457, 20.43], [11.072, -15.364, 20.462], [9.97, -12.149, 20.446], [8.873, -18.138, 20.442], [14.375, -15.828, 20.458], [13.279, -12.592, 20.409], [12.182, -18.593, 20.428], [8.271, -13.127, 23.259], [7.168, -9.904, 23.259], [6.065, -15.89, 23.259], [4.961, -12.667, 23.259], [11.581, -13.588, 23.259], [10.478, -10.364, 23.259], [9.374, -16.35, 23.259], [14.891, -14.048, 23.259], [13.788, -20.034, 23.259], [12.684, -16.81, 23.259], [7.903, -15.122, 26.017], [6.8, -11.899, 26.017], [5.697, -8.676, 26.017], [4.594, -14.662, 26.017], [11.213, -15.583, 26.017], [10.11, -12.36, 26.017], [9.007, -18.345, 26.017], [14.523, -16.043, 26.017], [13.42, -12.82, 26.017], [12.316, -18.806, 26.017]]}, "structure_relaxed_by_DFT": {"cell_angstrom": [[0.0, -9.209, 0.0], [11.033, -4.604, 0.0], [0.0, 0.0, 31.517]], "elements": ["F", "F", "F", "F", "F", "F", "F", "F", "Mg", "Mg", "Mg", "Mg", "Mg", "Mg", "Mg", "Mg", "F", "F", "F", "F", "F", "F", "F", "F", "F", "F", "F", "F", "F", "F", "F", "F", "Mg", "Mg", "Mg", "Mg", "Mg", "Mg", "Mg", "Mg", "F", "F", "F", "F", "F", "F", "F", "F", "F", "F", "F", "F", "F", "F", "F", "F", "Mg", "Mg", "Mg", "Mg", "Mg", "Mg", "Mg", "Mg", "F", "F", "F", "F", "F", "F", "F", "F", "F", "F", "F", "F", "F", "F", "F", "F", "Mg", "Mg", "Mg", "Mg", "Mg", "Mg", "Mg", "Mg", "F", "F", "F", "F", "F", "F", "F", "F", "Tl", "Tl", "Tl", "Tl", "Tl", "Tl", "Tl", "Tl", "Tl", "Tl", "Tl", "Tl", "Tl", "Tl", "Tl", "Tl", "Tl", "Tl", "Tl", "Tl", "Tl", "Tl", "Tl", "Tl", "Tl", "Tl", "Tl", "Tl", "Tl", "Tl", "Tl", "Tl", "Tl", "Tl", "Tl", "Tl", "Tl", "Tl", "Tl", "Tl"], "positions_angstrom": [[0.998, -5.987, 5.502], [0.998, -1.383, 5.502], [6.514, -5.987, 5.502], [6.514, -10.591, 5.502], [3.756, -5.523, 5.5], [3.756, -10.127, 5.5], [9.273, -5.523, 5.5], [9.273, -10.127, 5.5], [4.978, -6.774, 6.284], [4.978, -2.17, 6.284], [10.494, -6.774, 6.284], [10.494, -11.379, 6.284], [2.221, -9.343, 6.286], [2.221, -4.739, 6.286], [7.737, -9.343, 6.286], [7.737, -4.739, 6.286], [3.339, -7.807, 6.948], [3.339, -3.202, 6.948], [8.855, -7.807, 6.948], [8.855, -12.411, 6.948], [0.58, -8.308, 6.948], [0.58, -3.704, 6.948], [6.096, -8.308, 6.948], [6.096, -3.704, 6.948], [4.85, -6.0, 8.078], [4.85, -10.604, 8.078], [10.366, -6.0, 8.078], [10.366, -10.604, 8.078], [2.093, -5.511, 8.079], [2.093, -0.907, 8.079], [7.61, -5.511, 8.079], [7.61, -10.116, 8.079], [3.251, -6.935, 8.786], [3.251, -2.331, 8.786], [8.767, -6.935, 8.786], [8.767, -11.539, 8.786], [0.492, -9.181, 8.784], [0.492, -4.577, 8.784], [6.009, -9.181, 8.784], [6.009, -4.577, 8.784], [1.66, -7.815, 9.56], [1.66, -3.21, 9.56], [7.176, -7.815, 9.56], [7.176, -3.21, 9.56], [4.418, -8.3, 9.56], [4.418, -3.696, 9.56], [9.934, -8.3, 9.56], [9.934, -12.904, 9.56], [3.197, -6.02, 10.574], [3.2, -1.416, 10.573], [8.715, -6.02, 10.574], [8.714, -10.624, 10.572], [0.44, -5.492, 10.572], [0.442, -0.887, 10.574], [5.956, -5.492, 10.573], [5.957, -10.095, 10.572], [1.589, -6.884, 11.339], [1.594, -2.281, 11.335], [7.107, -6.885, 11.338], [7.107, -11.488, 11.334], [4.35, -9.23, 11.335], [4.349, -4.629, 11.337], [9.864, -9.232, 11.335], [9.866, -4.626, 11.337], [5.495, -7.799, 12.045], [5.497, -3.197, 12.042], [11.014, -7.801, 12.037], [11.01, -12.401, 12.047], [2.738, -8.317, 12.041], [2.739, -3.713, 12.047], [8.254, -8.317, 12.044], [8.252, -3.713, 12.039], [1.5, -6.012, 13.168], [1.502, -1.408, 13.163], [7.016, -6.013, 13.166], [7.018, -10.618, 13.162], [4.261, -5.502, 13.166], [4.261, -10.104, 13.162], [9.774, -5.5, 13.163], [9.774, -10.103, 13.164], [5.373, -7.017, 13.841], [5.374, -2.407, 13.831], [10.89, -7.014, 13.823], [10.885, -11.612, 13.842], [2.618, -9.105, 13.831], [2.619, -4.503, 13.841], [8.13, -9.105, 13.837], [8.123, -4.497, 13.829], [3.821, -7.82, 14.588], [3.826, -3.211, 14.588], [9.343, -7.816, 14.578], [9.338, -12.43, 14.584], [1.066, -8.301, 14.576], [1.067, -3.689, 14.582], [6.582, -8.304, 14.586], [6.58, -3.69, 14.592], [8.404, -13.044, 17.404], [7.266, -9.873, 17.349], [6.19, -15.857, 17.393], [5.064, -12.663, 17.386], [11.693, -13.52, 17.348], [10.597, -10.26, 17.29], [9.456, -16.301, 17.41], [15.03, -13.993, 17.323], [13.899, -20.014, 17.285], [12.787, -16.743, 17.364], [7.729, -14.984, 20.138], [6.652, -11.757, 20.124], [5.566, -8.566, 20.095], [4.414, -14.557, 20.11], [11.058, -15.436, 20.146], [9.99, -12.205, 20.106], [8.866, -18.242, 20.104], [14.371, -15.898, 20.116], [13.304, -12.689, 20.083], [12.164, -18.697, 20.083], [8.257, -13.127, 22.752], [7.153, -9.904, 22.752], [6.05, -15.89, 22.752], [4.947, -12.667, 22.752], [11.566, -13.588, 22.752], [10.463, -10.365, 22.752], [9.36, -16.35, 22.752], [14.876, -14.048, 22.752], [13.773, -20.034, 22.752], [12.67, -16.811, 22.752], [7.889, -15.122, 25.51], [6.786, -11.899, 25.51], [5.682, -8.676, 25.51], [4.579, -14.662, 25.51], [11.199, -15.583, 25.51], [10.095, -12.36, 25.51], [8.992, -18.345, 25.51], [14.508, -16.043, 25.51], [13.405, -12.82, 25.51], [12.302, -18.806, 25.51]]}, "run_times": ["search of a film's placings with PET-MAD (136 atoms): 57 s on 16 vCPUs (Intel Xeon).", "r²SCAN+rVV10 relaxation of a slab, 5 runs (40 to 136 atoms): 42 to 396 s each on 16 vCPUs (AMD EPYC, Intel Xeon).", "r²SCAN+rVV10 levels of a slab (136 atoms): 85 s on 16 vCPUs (AMD EPYC)."]}